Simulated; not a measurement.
{"formula": "CaCd4F10", "space_group": "I4/mmm", "property": "orbital make-up of the electronic states", "method": {"name": "r²SCAN, with Löwdin's projections of the states", "program": "our DFT code", "known_error": "In our tests on 61 crystals, our DFT code and VASP agreed within 0.05 eV on a centre and 1 point on a share nine times in ten, but another choice of orbitals often changes a share by 10 to 60% of itself, and typically moves a centre by 0.1 eV, or by 0.3 for an early metal's d and 0.7 for a metal's p."}, "notes": ["Our DFT code projects the states on free atoms' orbitals, made orthogonal by Löwdin's method, and our own script averages over energy, so counts and shares are approximate.", "A shell's centre is the mean energy of the middle 80% of its filled states, over all its element's atoms, and its marks are the means around their 10% and 90% points. Its count includes its share of the bonds, so a formally empty shell has one too.", "What a shell has below the lowest energy that is counted, as in the 2s bands of N, O and F, is left out, so its count can be short.", "In our tests against measurement (in arXiv:1505.05245 and arXiv:2007.11150), r²SCAN put the d states of Zn and Cd 1.6 to 3.2 eV too high.", "Energies are from the valence-band top, and states are counted down to −12 eV, or −17 for Cd 4d. A shell may have gaps between its marks, so its centre is a mean and needn't be a level. Weight in a distant band can pull a mark far out, and the centre too.", "The shares of the highest filled and the lowest empty state are means over any states that are degenerate with them. Those within 0.3 eV can differ, since a flatter band nearby can outweigh that state.", "The empty d shell of Ca is projected on for the shares, and not for the counts.", "The d shell of Ca is wide enough to take in part of the neighbours' states, so its weight in the filled states can be too high.", "The remaining notes are on the crystal's structure and ground state.", "The gap of a halide in r²SCAN is typically 25 to 35% too narrow, by our tests."], "caution": "Some of these results are doubtful; see the notes after them.", "structure": {"cell": {"a": 3.818, "c": 26.994}, "sites": [["Ca", "2a", 0, 0, 0], ["Cd", "4e", 0, 0, 0.2002], ["Cd", "4e", 0, 0, 0.3994], ["F", "4d", 0, 0.5, 0.25], ["F", "8g", 0, 0.5, 0.0504], ["F", "8g", 0, 0.5, 0.1503]], "relaxed_in": "r²SCAN", "starting_structure": "a calculated one from the Alexandria database"}, "values": {"filled_shells": {"Cd 4d": {"electrons_per_atom": 10.0, "centre_eV": -4.61, "lower_mark_eV": -5.3, "upper_mark_eV": -2.4}, "F 2p": {"electrons_per_atom": 5.8, "centre_eV": -1.59, "lower_mark_eV": -3.9, "upper_mark_eV": -0.4}}, "shares_within_0.3_eV_of_the_valence_band_top_percent": {"F 2p": 88, "Cd 4d": 11}, "shares_within_0.3_eV_of_the_conduction_band_bottom_percent": {"F 2p": 5, "the rest": 95}, "shares_of_the_highest_filled_state_percent": {"F 2p": 90, "Cd 4d": 10}, "shares_of_the_lowest_empty_state_percent": {"F 2p": 2, "the rest": 98}}, "ground_state": {"method": "r²SCAN", "program": "our DFT code", "energy_above_hull_meV_per_atom": 1, "magnetic_order": "none"}, "notes_on_the_results": {"notes": ["The rest of the states lies in shells that aren't named, such as most elements' outer s, or in no orbital, as between the atoms. At the conduction-band bottom it is so large that the named shells are a poor description. Most metals' empty p shells aren't projected on, so their neighbours' counts and shares take in part of that weight."]}, "run_times": {"this_property": ["Our DFT code, r²SCAN single point with density of states, 2 runs (15 atoms, 7×7×7 k-mesh, 15×15×15 k-mesh for the density of states): 34 to 37 s each on 16 vCPUs (Intel Xeon).", "Of these, the runs added for the analysis of the shells (methods run: r²SCAN) used 9.1 vCPU-minutes.", "Of these, the runs added for the analysis of the band edges (methods run: r²SCAN) used 9.9 vCPU-minutes.", "A calculation may also rest on runs that weren't added for it."]}}